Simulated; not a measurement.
{"formula": "Na2Li3FeO4", "space_group": "Pnnm", "property": "Bader charges", "method": {"name": "r²SCAN+U (U = 2.5 eV on Fe), with Bader's analysis of the density", "program": "our DFT code", "known_error": "In our tests on over 100 crystals, our DFT code's and VASP's mean charges of an element differed by 0.01 e in the median, and by about 0.3 e at most, in perchlorates, where our DFT code's match a calculation with all the electrons."}, "notes": ["A Bader charge is not an oxidation state: in a salt it's usually smaller, and in an alloy it also counts how the atoms share the space.", "Our own script averages the atoms' charges, and gives any maximum of the density on a bond between two like atoms of a non-metal or metalloid to those atoms.", "The remaining notes are on the crystal's structure and ground state.", "In our tests on oxides, the gap in r²SCAN with a U missed measured ones by 0.5 eV on average, and was about as often too wide as too narrow.", "r²SCAN+U can choose the wrong magnetic order, or give one to a crystal that really has none."], "values": {"mean_charges_e": {"Na": 0.86, "Li": 0.88, "Fe": 1.67, "O": -1.5}, "mean_basin_volumes_Å3": {"Na": 8.4, "Li": 2.9, "Fe": 9.8, "O": 17.8}}, "structure": {"cell": {"a": 7.901, "b": 8.243, "c": 6.555}, "sites": [["Na", "4e", 0, 0, 0.2395], ["Na", "4g", 0.2572, 0.2492, 0], ["Li", "4g", 0.2673, 0.9144, 0], ["Li", "8h", 0.0136, 0.3521, 0.2574], ["Fe", "4g", 0.2262, 0.6217, 0], ["O", "4g", 0.0477, 0.7771, 0], ["O", "4g", 0.4409, 0.7247, 0], ["O", "8h", 0.1962, 0.5093, 0.2458]], "relaxed_in": "r²SCAN+U (U = 2.5 eV on Fe)", "starting_structure": "a calculated one from the Materials Project"}, "ground_state": {"method": "r²SCAN+U", "program": "our DFT code", "energy_above_hull_meV_per_atom": 0, "magnetic_order": "antiferromagnetic"}, "run_times": {"this_property": ["Our DFT code, r²SCAN+U single point with Bader charges (40 atoms, 96 k-points, spin-polarised): 83 s on 16 vCPUs (AMD EPYC)."]}}